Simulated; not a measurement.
{"series": "3.96 guests per nm² at the asymmetric 61.9° boundary (1 -5 5)/(-7 -1 1) (Σ17) of CoSi2 (fluorite)", "what_changes": "the guest", "about": "These values are gathered from the members' own records, and the series may have further members that aren't given here. A pair of members is compared in the methods that have both. The methods disagree on it if two put it in opposite orders, each by more than any stated margin, and it's otherwise too close to tell if one is within that margin. Signs are counted likewise. A percentage is null where the mean size is within the margin. Agreement between methods doesn't show that they're right.", "quantities": [{"quantity": "the added specific resistance at 300 K, in fΩ m²", "methods_and_checks": ["Plane-wave DFT, of one flat boundary in a small repeat, which r²SCAN relaxed from learned potentials' proposals. Clean, it has about 3.0 fΩ m² in r²SCAN. A resistance is from the Landauer transmission, and leaves out the perfect crystals' ballistic one. We found no usable measurement of what a known amount of an impurity adds to a boundary's resistance. On elemental metals' clean boundaries this method missed its lab check, as in earlier studies, since real polycrystals resisted up to several times as much. These energies haven't been compared with measurements."], "agreement": {"margin": 0.05, "all methods": {"on_each_pair's_order": {"agree": 25, "disagree": 0, "too_close_to_tell": 3}}, "PBEsol against r²SCAN": {"on_each_pair's_order": {"agree": 25, "disagree": 0, "too_close_to_tell": 3}, "mean_difference": -0.0375, "mean_absolute_difference_as_percent_of_the_mean_size": 9.8}, "LAK against r²SCAN": {"on_each_pair's_order": {"agree": 27, "disagree": 0, "too_close_to_tell": 1}, "mean_difference": 0.0287, "mean_absolute_difference_as_percent_of_the_mean_size": 11.8}}}, {"quantity": "the segregation energy from the bulk, in eV for each guest, which favours the boundary if negative"}]}